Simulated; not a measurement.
{"material": "amorphous ZrO₂", "defect": "Ru in place of Zr", "method": "These results are calculated by density functional theory, in the hybrid HSE06 unless a key names another functional. The film is modelled by 6 periodic cells, with no surface, which were chosen from 12 for a low energy and a wide gap. First the learned potential PET-MAD-S 1.6 quenched them from the melt at about 70 K/ps, with springs to keep hot anions from pairing. r²SCAN then aged each by keeping whichever of over 100 local disturbances lowered it, and r²SCAN+rVV10 relaxed it to zero stress. Plain r²SCAN then relaxed its atoms once more. Each site is a random Zr atom of a cell. The film only relaxes about the defect, and isn't melted or annealed with it, so an impurity that was there during growth may be bonded otherwise. Our plane-wave PAW DFT code relaxed each charge at fixed volume and spin, first in r²SCAN (500 eV) from distorted starts and from the neighbouring charges' structures, and then in HSE06 (450 eV) from the best of those, at Γ. Spin–orbit coupling and zero-point motion are left out. Charged cells have Kumagai and Oba's correction, and vertical levels that of Gake et al., both in our own code, with the film's dielectric constants from perturbation theory in r²SCAN, at Γ in one to three of its cells.", "known_error": "In our tests, mostly on vacancies, H and main-group guests in oxides and nitrides, a site's thermodynamic level in HSE06 moved by 0.05 eV in VASP at the same structures (root mean square), by 0.2 in a cell four times as large, and by 0.2 with 60% more starts, which moved a mean of six sites by 0.1. Most hardly moved, and a few by 1 eV or more. Those starts moved HSE06's vertical levels by 0.4 eV, and formation energies in both HSE06 and r²SCAN by 0.2, apart from two sites in Si₃N₄. Where we compared them, HSE06's gaps of such cells lay from about 1.5 eV under measured ones (SiO₂ and AlN) to about 1 over (Nb₂O₅), so whether a level near an edge is in a real film's gap isn't settled.", "check_against_measurements": "In HSE06, eleven vertical levels in amorphous oxides were 0.9 eV from measured absorption, photoemission and detrapping energies (root mean square), which misses our bar of 0.6, though an absorption also has the attraction that these leave out. The error in a change was 1.2 eV, against 2.1 for predicting none. HSE06's thermodynamic levels in two silicate glasses failed against redox potentials in melts: under 80% of pairs were in order, and changes were worse than predicting none. A melt compensates each charge and these cells don't, and the errors follow the defect's charge, by about 1 eV for each unit.", "definitions": "A level is the Fermi level at which two relaxed charges are equal in energy, whatever barrier lies between them. A vertical level keeps the atoms of its first charge, and has no attraction between electron and hole. Each method's edges are its own highest filled and lowest empty levels of the same cell with nothing added. They can be tail states, and they and the film's own traps can lie on the miscoordinated atoms that a fast quench leaves. U is the level at which a charge gains an electron less that at which it loses one. It is given only at sites where every carrier is on or beside the defect, and the spin on the Ru changes in both steps with no bond between anions made or broken, so its mean needn't be the difference of the mean levels. A carrier counts as spread if under about half of it lies in a sphere of 15 atoms' volume. So small a cell can't hold a shallow, hydrogen-like state. A state with no unpaired electron is spin-restricted. Each method has its own state of each charge, which is the lowest that it found, except that one with a spread carrier has to be 0.7 eV lower to count, and one with a carrier trapped elsewhere 0.5 eV. Charges that weren't tried can be lower, as the film itself can trap further carriers. A bond is any contact within 0.45 Å of the covalent radii's sum that no third atom bridges at over 80°. Formation energies have the Fermi level at the method's own valence edge, and exchange atoms with hcp Ru and ω-Zr. They leave out what the glass itself gained, where undoing the defect shows a gain. If the Ru held all the change, its formal valence would be the charge plus 4. An atom's spin or share is that in its Voronoi cell.", "charges_tried": ["+2", "+1", "0", "−1", "−2"], "site": "4 of 6", "place_angstrom": [1.96, 9.71, 10.28], "bonds_of_the_Zr_that_was_there_in_r2scan": "O at 2.01, O at 2.05, O at 2.05, O at 2.13, O at 2.22, O at 2.23 Å", "the_host_cells_atoms_by_number_of_bonds_in_r2scan": {"O": {"2": 1, "3": 39, "4": 31, "5": 1}, "Zr": {"5": 1, "6": 10, "7": 18, "8": 6, "9": 1}}, "structure_before_relaxing_made_from_the_r2scan_host": {"lattice_angstrom": [[11.041, -0.107, 0.122], [-0.105, 10.782, 0.028], [0.122, 0.026, 10.953]], "positions_angstrom": {"O1": [5.51, 8.08, 8.32], "O2": [8.86, 9.59, 6.84], "O3": [7.61, 2.28, 3.08], "O4": [1.16, 2.98, 8.62], "O5": [11.15, 0.5, 3.02], "O6": [10.38, 8.75, 3.16], "O7": [1.52, 3.02, 2.98], "O8": [6.47, 6.99, 5.69], "O9": [3.62, 4.67, 4.07], "O10": [1.68, 5.75, 6.64], "O11": [10.13, 2.62, 3.97], "O12": [0.01, 10.02, 5.31], "O13": [8.97, 2.96, 6.81], "O14": [3.44, 6.19, 1.74], "O15": [5.95, 10.81, 1.0], "O16": [10.96, 1.45, 0.61], "O17": [1.36, 7.7, 2.43], "O18": [6.65, 10.37, 7.87], "O19": [3.98, 9.47, 10.57], "O20": [6.3, 4.5, 7.44], "O21": [0.98, 7.93, 10.6], "O22": [0.72, 5.46, 1.34], "O23": [4.55, 5.43, 10.55], "O24": [4.47, 9.23, 6.11], "O25": [5.47, 8.26, 1.84], "O26": [9.02, 11.32, 9.09], "O27": [6.74, 1.75, 6.03], "O28": [7.2, 5.17, 1.77], "O29": [3.93, 6.95, 5.13], "O30": [5.68, 6.32, 3.46], "O31": [2.52, 0.99, 10.52], "O32": [7.64, -1.32, 10.39], "O33": [5.76, 2.84, 0.75], "O34": [9.82, 8.29, 8.94], "O35": [1.56, 7.88, 5.03], "O36": [2.75, 9.08, 8.3], "O37": [1.91, 10.08, 1.52], "O38": [4.08, 3.5, 6.29], "O39": [7.22, 4.72, 9.86], "O40": [0.88, 5.55, 4.19], "O41": [8.94, 8.22, 0.98], "O42": [7.56, 8.13, 3.37], "O43": [6.88, 9.59, 5.28], "O44": [6.84, 4.45, 4.73], "O45": [9.06, 0.79, 5.12], "O46": [0.67, 7.89, 7.31], "O47": [8.34, 10.53, 2.71], "O48": [5.5, -0.41, 3.36], "O49": [9.83, 6.15, 10.54], "O50": [5.21, 0.97, 9.47], "O51": [3.99, 3.34, 8.91], "O52": [4.86, 1.91, 4.15], "O53": [9.47, 3.35, 9.7], "O54": [9.57, 6.08, 2.7], "O55": [1.84, 5.56, 9.3], "O56": [7.26, 2.23, 8.6], "O57": [9.19, 7.46, 5.36], "O58": [6.47, 7.07, 10.67], "O59": [8.13, 1.59, 0.54], "O60": [2.18, 0.72, 4.27], "O61": [10.13, 5.5, 7.65], "O62": [3.83, 1.21, 1.72], "O63": [4.37, 0.84, 7.04], "O64": [9.39, 4.86, 4.84], "O65": [3.43, 8.74, 3.34], "O66": [2.5, 3.34, 0.59], "O67": [1.54, 2.87, 5.88], "O68": [10.7, 0.94, 7.19], "O69": [9.55, 3.51, 1.63], "O70": [7.68, 6.7, 8.24], "O71": [0.52, 10.59, 9.18], "O72": [4.08, 5.98, 7.49], "Zr73": [10.72, 9.62, 7.65], "Zr74": [2.8, 7.58, 6.77], "Zr75": [7.3, 9.25, 1.59], "Zr76": [3.0, 2.78, 4.47], "Zr77": [8.45, 4.33, 8.25], "Zr78": [0.15, 6.69, 9.0], "Zr79": [5.44, 2.51, 7.7], "Zr80": [7.26, 0.61, 10.04], "Zr81": [8.38, 7.53, 10.12], "Zr82": [1.66, 1.44, 1.62], "Zr83": [7.89, 3.7, 0.48], "Zr84": [10.78, 4.38, 3.03], "Zr85": [10.85, 1.71, 9.5], "Zr86": [5.32, 11.05, 5.41], "Zr87": [4.04, 9.83, 1.67], "Zr88": [5.87, 1.57, 2.38], "Zr89": [5.1, 5.24, 5.52], "Zr90": [5.41, 8.26, 4.19], "Zr91": [10.85, 6.29, 5.84], "Zr92": [1.23, 9.45, 3.61], "Zr93": [7.88, 6.15, 3.91], "Zr94": [2.4, 4.1, 7.58], "Zr95": [9.0, 9.47, 4.52], "Zr96": [2.4, 5.25, 0.23], "Zr97": [5.48, 6.19, 1.32], "Zr98": [2.59, 6.54, 3.58], "Zr99": [8.26, 3.01, 4.91], "Zr100": [0.26, 1.38, 5.06], "Zr101": [9.49, 1.45, 2.2], "Zr102": [7.15, 8.35, 7.05], "Zr103": [4.1, 2.28, 10.67], "Zr104": [10.69, 7.28, 1.55], "Zr105": [8.44, 0.9, 7.16], "Zr106": [4.62, 9.93, 8.41], "Zr107": [5.67, 6.0, 8.92], "Ru108": [1.96, 9.71, 10.28]}}, "gap_in_hse06_ev": 4.98, "gap_in_r2scan_ev": 3.82, "levels": [{"charges": "+2/+1", "above_valence_edge_in_hse06_ev": 0.78, "below_conduction_edge_in_hse06_ev": 4.2, "above_valence_edge_in_r2scan_ev": 0.31}, {"charges": "+1/0", "above_valence_edge_in_hse06_ev": 1.65, "below_conduction_edge_in_hse06_ev": 3.33, "above_valence_edge_in_r2scan_ev": 1.2}, {"charges": "0/−1", "above_valence_edge_in_hse06_ev": 2.34, "below_conduction_edge_in_hse06_ev": 2.64, "above_valence_edge_in_r2scan_ev": 1.81}, {"charges": "−1/−2", "above_valence_edge_in_hse06_ev": 2.97, "below_conduction_edge_in_hse06_ev": 2.01, "above_valence_edge_in_r2scan_ev": 2.31}], "vertical_levels": [{"from_charge": "+2", "to_charge": "+1", "above_valence_edge_in_hse06_ev": 1.83, "below_conduction_edge_in_hse06_ev": 3.14}, {"from_charge": "+1", "to_charge": "+2", "above_valence_edge_in_hse06_ev": -0.16, "below_conduction_edge_in_hse06_ev": 5.14, "notes_on_hse06": ["Here it lies within the valence band."]}, {"from_charge": "+1", "to_charge": "0", "above_valence_edge_in_hse06_ev": 2.59, "below_conduction_edge_in_hse06_ev": 2.39}, {"from_charge": "0", "to_charge": "+1", "above_valence_edge_in_hse06_ev": 0.7, "below_conduction_edge_in_hse06_ev": 4.27}, {"from_charge": "0", "to_charge": "−1", "above_valence_edge_in_hse06_ev": 3.39, "below_conduction_edge_in_hse06_ev": 1.59}, {"from_charge": "−1", "to_charge": "0", "above_valence_edge_in_hse06_ev": 0.64, "below_conduction_edge_in_hse06_ev": 4.34}, {"from_charge": "−1", "to_charge": "−2", "above_valence_edge_in_hse06_ev": 3.87, "below_conduction_edge_in_hse06_ev": 1.1}, {"from_charge": "−2", "to_charge": "−1", "above_valence_edge_in_hse06_ev": 2.07, "below_conduction_edge_in_hse06_ev": 2.91}], "u_by_charge_in_hse06_ev": {"+1": 0.87, "0": 0.7, "−1": 0.62}, "states_in_hse06": [{"charge": "+2", "unpaired_electrons": 2, "carriers": "on or beside the defect", "lowest_of_the_charges_tried_at_fermi_levels": "below 0.78 eV", "formation_energy_in_r2scan_ev": 7.02, "correction_included_in_hse06_ev": 0.2, "bonds_of_the_added_Ru": "O at 1.78, O at 1.83, O at 1.84, O at 2.00, O at 2.07, O at 2.08 Å", "atoms_with_most_spin": [{"atom": "Ru108", "spin": 1.28}, {"atom": "O21", "spin": 0.2, "from_the_added_atom_angstrom": 1.8, "bonds": "Ru at 1.78, Zr at 2.47, Zr at 2.53 Å"}, {"atom": "O71", "spin": 0.17, "from_the_added_atom_angstrom": 1.8, "bonds": "Ru at 1.83, Zr at 2.21, Zr at 2.35 Å"}, {"atom": "O31", "spin": 0.12, "from_the_added_atom_angstrom": 2.0, "bonds": "Ru at 2.00, Zr at 2.06, Zr at 2.39 Å"}], "other_minima": [{"uncorrected_energy_over_this_in_hse06_ev": 0.34, "unpaired_electrons": 4}], "unpaired_electrons_tried_in_either_method": [0, 2, 4], "starts": {"HSE06": 2, "r²SCAN": 14}, "largest_force_ev_per_angstrom": 0.031, "relaxed_positions_of_atoms_that_moved_over_0.15_angstrom": {"O1": [5.38, 8.15, 8.36], "O19": [3.81, 9.49, 10.53], "O21": [1.19, 8.17, 10.52], "O31": [2.57, 0.9, 10.37], "O34": [9.95, 8.31, 9.04], "O36": [2.61, 9.24, 8.33], "O37": [1.86, 10.07, 1.35], "O39": [7.35, 4.85, 9.88], "O49": [10.0, 6.27, 10.6], "O70": [7.62, 6.91, 8.27], "O71": [0.57, 10.51, 9.42], "Zr102": [7.02, 8.45, 7.08], "Zr106": [4.53, 10.03, 8.28]}}, {"charge": "+1", "unpaired_electrons": 3, "carriers": "on or beside the defect", "lowest_of_the_charges_tried_at_fermi_levels": "above 0.78 eV and below 1.65 eV", "formation_energy_in_r2scan_ev": 7.33, "correction_included_in_hse06_ev": 0.03, "bonds_of_the_added_Ru": "O at 1.92, O at 1.92, O at 1.93, O at 1.94, O at 2.05, O at 2.10 Å", "atoms_with_most_spin": [{"atom": "Ru108", "spin": 2.04}, {"atom": "O21", "spin": 0.24, "from_the_added_atom_angstrom": 1.9, "bonds": "Ru at 1.92, Zr at 2.24, Zr at 2.42 Å"}, {"atom": "O71", "spin": 0.21, "from_the_added_atom_angstrom": 1.9, "bonds": "Ru at 1.92, Zr at 2.11, Zr at 2.24 Å"}, {"atom": "O19", "spin": 0.15, "from_the_added_atom_angstrom": 1.9, "bonds": "Ru at 1.93, Zr at 2.08, Zr at 2.41 Å"}], "other_minima": [{"uncorrected_energy_over_this_in_hse06_ev": 0.27, "unpaired_electrons": 1}], "unpaired_electrons_tried_in_either_method": [1, 3], "starts": {"HSE06": 2, "r²SCAN": 10}, "largest_force_ev_per_angstrom": 0.03, "relaxed_positions_of_atoms_that_moved_over_0.15_angstrom": {"O19": [3.85, 9.35, 10.59], "O21": [1.14, 8.07, 10.5], "O31": [2.6, 0.86, 10.33], "O36": [2.61, 9.28, 8.36], "O37": [1.85, 10.09, 1.37], "O39": [7.35, 4.82, 9.86], "O49": [9.97, 6.25, 10.6], "O70": [7.62, 6.86, 8.26], "O71": [0.45, 10.5, 9.4]}}, {"charge": "0", "unpaired_electrons": 2, "carriers": "on or beside the defect", "lowest_of_the_charges_tried_at_fermi_levels": "above 1.65 eV and below 2.34 eV", "formation_energy_in_r2scan_ev": 8.53, "bonds_of_the_added_Ru": "O at 1.91, O at 1.94, O at 2.02, O at 2.06, O at 2.10, O at 2.23 Å", "atoms_with_most_spin": [{"atom": "Ru108", "spin": 1.5}, {"atom": "O19", "spin": 0.17, "from_the_added_atom_angstrom": 1.9, "bonds": "Ru at 1.91, Zr at 2.07, Zr at 2.44 Å"}, {"atom": "O71", "spin": 0.17, "from_the_added_atom_angstrom": 1.9, "bonds": "Ru at 1.94, Zr at 2.09, Zr at 2.20 Å"}], "other_minima": [{"uncorrected_energy_over_this_in_hse06_ev": 0.11, "unpaired_electrons": 4}, {"uncorrected_energy_over_this_in_hse06_ev": 0.34, "unpaired_electrons": 0}], "unpaired_electrons_tried_in_either_method": [0, 2, 4], "starts": {"HSE06": 3, "r²SCAN": 17}, "largest_force_ev_per_angstrom": 0.044, "relaxed_positions_of_atoms_that_moved_over_0.15_angstrom": {"O1": [5.4, 8.16, 8.39], "O19": [3.83, 9.35, 10.62], "O39": [7.34, 4.82, 9.84], "O70": [7.6, 6.89, 8.25], "O71": [0.46, 10.49, 9.38], "Zr102": [7.01, 8.47, 7.08], "Zr106": [4.49, 9.99, 8.36]}}, {"charge": "−1", "unpaired_electrons": 3, "carriers": "on or beside the defect", "lowest_of_the_charges_tried_at_fermi_levels": "above 2.34 eV and below 2.97 eV", "formation_energy_in_r2scan_ev": 10.33, "correction_included_in_hse06_ev": 0.09, "bonds_of_the_added_Ru": "O at 1.90, O at 1.92, O at 1.94, O at 2.06 Å", "atoms_with_most_spin": [{"atom": "Ru108", "spin": 2.35}, {"atom": "O19", "spin": 0.17, "from_the_added_atom_angstrom": 1.9, "bonds": "Ru at 1.92, Zr at 2.10, Zr at 2.35 Å"}, {"atom": "O71", "spin": 0.16, "from_the_added_atom_angstrom": 1.9, "bonds": "Ru at 1.90, Zr at 2.06, Zr at 2.19 Å"}, {"atom": "O31", "spin": 0.14, "from_the_added_atom_angstrom": 1.9, "bonds": "Ru at 1.94, Zr at 2.10, Zr at 2.20 Å"}], "other_minima": [{"uncorrected_energy_over_this_in_hse06_ev": 0.09, "unpaired_electrons": 1}], "unpaired_electrons_tried_in_either_method": [1, 3, 5], "starts": {"HSE06": 3, "r²SCAN": 15}, "largest_force_ev_per_angstrom": 0.029, "relaxed_positions_of_atoms_that_moved_over_0.15_angstrom": {"O21": [1.15, 7.35, 10.69], "O23": [4.5, 5.56, 10.5], "O24": [4.72, 9.24, 6.14], "O34": [10.01, 8.31, 9.09], "O36": [2.77, 8.97, 8.2], "O37": [1.99, 10.2, 1.8], "O49": [9.71, 6.07, 10.44], "O55": [1.81, 5.38, 9.17], "O66": [2.5, 3.5, 0.51], "Zr96": [2.3, 5.5, 0.18], "Zr102": [6.99, 8.43, 7.01], "Zr103": [4.07, 2.44, 10.71], "Ru108": [2.26, 10.08, 9.86]}}, {"charge": "−2", "unpaired_electrons": 2, "carriers": "on or beside the defect", "lowest_of_the_charges_tried_at_fermi_levels": "above 2.97 eV", "formation_energy_in_r2scan_ev": 12.64, "correction_included_in_hse06_ev": 0.33, "bonds_of_the_added_Ru": "O at 1.96, O at 1.96, O at 1.99, O at 2.08 Å", "atoms_with_most_spin": [{"atom": "Ru108", "spin": 1.7}], "other_minima": [{"uncorrected_energy_over_this_in_hse06_ev": 0.49, "unpaired_electrons": 0}, {"uncorrected_energy_over_this_in_hse06_ev": 0.71, "unpaired_electrons": 4}], "unpaired_electrons_tried_in_either_method": [0, 2, 4], "starts": {"HSE06": 3, "r²SCAN": 17}, "largest_force_ev_per_angstrom": 0.022, "relaxed_positions_of_atoms_that_moved_over_0.15_angstrom": {"O21": [1.11, 7.3, 10.7], "O23": [4.49, 5.58, 10.49], "O24": [4.75, 9.23, 6.11], "O31": [2.46, 1.14, 10.59], "O34": [10.01, 8.3, 9.1], "O36": [2.73, 8.98, 8.11], "O37": [2.0, 10.22, 1.83], "O46": [0.59, 7.75, 7.28], "O49": [9.67, 6.04, 10.42], "O55": [1.81, 5.39, 9.16], "O60": [2.15, 0.71, 4.42], "O66": [2.5, 3.54, 0.52], "O70": [7.64, 6.87, 8.22], "Zr74": [2.75, 7.43, 6.76], "Zr96": [2.29, 5.52, 0.18], "Zr102": [6.96, 8.45, 7.02], "Zr103": [4.06, 2.47, 10.71], "Ru108": [2.33, 10.16, 9.78]}}]}